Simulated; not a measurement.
{"subject": "Segregation of H as an interstitial to the Σ5 (310)[001] symmetric tilt boundary of NiAl (CsCl type)", "series": ["Guests as interstitials at the Σ5 (310)[001] symmetric tilt boundary of NiAl (CsCl type), in which the guest changes", "H as an interstitial at the grain boundaries of NiAl (CsCl type), in which the boundary changes"], "method": "Plane-wave PAW r²SCAN, at a cutoff of 510 eV, with no spin–orbit coupling, zero-point energy or entropy. The periodic cell has 168 sites and one guest for every 0.78 nm² of the boundary, 8.6 Å from its images. Its size is fixed, and its second boundary, whose atoms are held, is 13.1 Å away. The learned potential PET-MAD proposed forms at the boundary from 66 starts. r²SCAN relaxed 6 of those forms, mostly the likeliest to be lowest. The perfect crystal, in a cell of 128 sites, was searched likewise. Throughout, the perfect crystal included, the guest is an added atom. It may prefer another sort of site, which isn't compared here. A guest beside a vacancy wasn't tried, and a large one may lie lower there. Relaxations ran to 0.015 eV/Å, looser than the program's default, on 5 k-points with a Gaussian smearing of 0.25 eV. Each energy is a single point on 28 k-points, at a smearing of 0.15 eV, with a search for lower electronic states, extrapolated to no smearing. In those the program solves a few k-points and interpolates to the rest, which isn't its default, and the search's trials take a coarser mesh. The other cells' meshes are about as dense. The other methods are such single points on r²SCAN's lowest structures, scaled to their own volume of NiAl: PBEsol (480 eV, lengths × 0.9993) and RPBE (480 eV, lengths × 1.0186). Neighbours are an element's atoms up to 1.25 times as far as its nearest. A Bader charge is left out where the program warned that the basins are ill-defined. A segregation energy is a form's energy less that of the guest's lowest form in the perfect crystal, so a negative one means that the boundary binds it. Whether the guest would dissolve or precipitate isn't tested.", "known_errors": "In our tests on 6 cases in conducting compounds, twice the area moved the lowest segregation energy by 0.03 eV on average (3% of the mean size, and at most 0.05 eV), and the change in the work of separation by 0.02 eV on average (2% of the mean size, and at most 0.03 eV). Harder searches on other potentials found a form over 0.05 eV lower, in the bulk or at the boundary, in 1 of 20 random cases, and on the faces in 1 of 20. The wider cells were of NiAl, RuAl and TiN, the searches were in those, ZrN and TaN, and neither had a silicide or an antisite. An added guest in a conducting compound has many forms. ", "lab_check": "Too few measurements could be compared to pass or fail our segregation energies in conducting compounds. Against the only one, a loosely measured free energy in NiAl, r²SCAN bound the guest too strongly, by 438% of the measured size.", "clean_boundary": {"method": "r²SCAN", "crystal": "CsCl type", "sigma": 5, "disorientation_deg": 36.87, "energy_J_m2": 1.22, "excess_volume_A": 0.39, "work_of_separation_J_m2": 3.52, "roomiest_hole_radius_A": 2.18, "roomiest_hole_radius_in_the_bulk_A": 1.6, "repeat_in_coincidence_cells": 1, "found_by": "A search of 664 trials on interatomic potentials, ranked by the learned PET-MAD, varied the grains' slide, the boundary's number of atoms and its repeat, at the crystal's composition. r²SCAN relaxed the lowest candidates, and this is the lowest of those that ended soundly, or the simplest that ties with it."}, "in_the_perfect_crystal": [{"form": "interstitial", "r²SCAN": {"nearest_site_of_the_clean_cell_A": 1.43, "guest_to_neighbours_A": {"Ni": [1.57, 1.57], "Al": [2.06, 2.06, 2.06, 2.06]}, "guest_Voronoi_volume_A3": 6.7, "largest_move_of_the_host_A": 0.14, "guest_Bader_charge_e": -0.65}}], "at_the_boundary": [{"form": "interstitial, on the plane", "such_places_per_nm2": 3.86, "r²SCAN": {"nearest_site_of_the_clean_cell_A": 1.64, "guest_to_neighbours_A": {"Ni": [1.65, 1.66, 1.71]}, "guest_Voronoi_volume_A3": 9.0, "largest_move_of_the_host_A": 0.06, "guest_Bader_charge_e": -0.29, "segregation_energy_eV": -0.8}}, {"form": "interstitial, on the plane", "such_places_per_nm2": 3.86, "r²SCAN": {"nearest_site_of_the_clean_cell_A": 1.85, "guest_to_neighbours_A": {"Ni": [1.83, 1.83, 1.83, 1.83], "Al": [2.03]}, "guest_Voronoi_volume_A3": 7.9, "largest_move_of_the_host_A": 0.11, "guest_Bader_charge_e": -0.37, "segregation_energy_eV": -0.62}}, {"form": "interstitial, on the plane", "such_places_per_nm2": 3.86, "r²SCAN": {"nearest_site_of_the_clean_cell_A": 1.68, "guest_to_neighbours_A": {"Ni": [1.63, 1.63], "Al": [1.98, 1.98]}, "guest_Voronoi_volume_A3": 8.2, "largest_move_of_the_host_A": 0.13, "segregation_energy_eV": -0.36}}, {"form": "interstitial, 0.6 Å from the plane", "such_places_per_nm2": 7.71, "r²SCAN": {"nearest_site_of_the_clean_cell_A": 1.54, "guest_to_neighbours_A": {"Ni": [1.52], "Al": [2.09, 2.1, 2.13, 2.14]}, "guest_Voronoi_volume_A3": 8.6, "largest_move_of_the_host_A": 0.07, "segregation_energy_eV": -0.28}}, {"form": "interstitial, 1.2 Å from the plane", "such_places_per_nm2": 7.71, "r²SCAN": {"nearest_site_of_the_clean_cell_A": 1.61, "guest_to_neighbours_A": {"Ni": [1.65, 1.65], "Al": [1.81, 1.85]}, "guest_Voronoi_volume_A3": 8.5, "largest_move_of_the_host_A": 0.24, "segregation_energy_eV": -0.2}}, {"form": "interstitial, 1.1 Å from the plane", "such_places_per_nm2": 7.71, "r²SCAN": {"nearest_site_of_the_clean_cell_A": 1.45, "guest_to_neighbours_A": {"Ni": [1.57, 1.59], "Al": [1.93, 1.93]}, "guest_Voronoi_volume_A3": 7.4, "largest_move_of_the_host_A": 0.13, "segregation_energy_eV": -0.13}}], "lowest_form": {"segregation_energy_eV": {"r²SCAN": -0.8, "PBEsol": -0.75, "RPBE": -0.69}, "agreement": "The methods agree on the sign. In r²SCAN, PBEsol and RPBE the boundary binds the guest. They span 0.11 eV, or 14% of the largest."}, "cohesion": {"method": "The cell is parted at the weakest cut that was found for the clean boundary (others may be as weak) by 13 Å of vacuum, with a dipole correction, and relaxed. The change in the work of separation is the guest's energy on the faces less that in its lowest form at the boundary (Rice and Wang's measure), so a positive one strengthens it and a negative one embrittles it. This is ideal brittle parting, with no plasticity, and it matters only as far as the guest gathers there. r²SCAN relaxed 4 of the potential's forms on the faces.", "lab_check": "Too few measurements could be compared to pass or fail our changes to cohesion in conducting compounds. r²SCAN had the right sign for 0 of 2 guests that mechanical tests find to strengthen NiAl's boundaries, or for 2 of 2 with the guest left where the cut finds it. No other compound was checked.", "doubts": ["Some of these results are doubtful; see the notes after them."], "with_the_guest_in_its_lowest_form_on_or_just_under_either_face": {"form": "added, 1.0 Å beyond the outermost plane of a face that ends in Ni", "r²SCAN": {"guest_to_neighbours_A": {"Ni": [1.63, 1.63]}, "largest_move_of_the_host_A": 0.16, "guest_Bader_charge_e": -0.3, "change_in_work_function_eV": 0.2, "segregation_energy_eV": -1.54}, "change_in_work_of_separation_eV_per_guest": {"r²SCAN": -0.74, "PBEsol": -0.66, "RPBE": -0.69}, "at_this_coverage": {"r²SCAN": {"J_m2": -0.15, "percent_of_the_clean_work": -4.3}}, "agreement": "The methods agree on the sign. In r²SCAN, PBEsol and RPBE it lowers the work of separation of the boundary. They span 0.08 eV, or 11% of the largest."}, "with_the_guest_left_where_that_cut_finds_it": "That cut misses the guest, which stays 2.0 Å under a face.", "notes_on_the_results": {"doubts": ["In r²SCAN, on the faces, the cell without the guest is magnetic, which may be an artefact."]}}, "structure": {"about": "The lowest form at the boundary, relaxed in r²SCAN, in Å, from the guest outwards. The boundary is normal to z.", "cell": [[8.591, 0.0, 0.0], [0.0, 9.056, 0.0], [0.0, 0.0, 26.144]], "atoms": "H 0.00 0.00 0.00; Ni 0.00 1.14 1.20; Ni 0.00 1.13 -1.21; Ni 0.00 -1.71 -0.01; Al 1.46 -0.74 1.90; Al -1.46 -0.74 1.90; Al 1.46 -0.74 -1.91; Al -1.46 -0.74 -1.91; Al 1.43 2.94 0.00; Al -1.43 2.94 0.00; Ni -2.87 1.14 1.18; Ni 2.87 1.14 1.18; Ni 2.87 1.14 -1.19; Ni -2.87 1.14 -1.19; Ni 2.86 -1.73 0.00; Ni -2.87 -1.73 0.00; Ni 0.00 0.16 3.73; Ni 0.00 0.16 -3.74; Al 1.44 2.00 2.92; Al -1.44 2.00 2.92; Al 1.44 1.99 -2.93; Al -1.44 1.99 -2.93; Ni 0.00 -2.49 2.96; Ni 0.00 -2.49 -2.97; Al -1.44 -3.43 1.27; Al 1.44 -3.43 1.27; Al 1.44 -3.43 -1.28; Al -1.44 -3.43 -1.28; Ni 0.00 3.76 2.00; Ni 0.00 3.76 -2.01; Ni 2.88 0.16 3.75; Ni -2.88 0.16 3.75; Ni 2.88 0.16 -3.76; Al 4.30 -0.73 1.86; Al 4.29 -0.73 -1.87; Ni -2.88 0.16 -3.76; Ni 2.87 -2.50 2.98; Ni -2.87 -2.51 2.98; Ni 2.87 -2.50 -2.99; Ni -2.87 -2.50 -2.99; Ni 2.87 3.76 2.01; Ni -2.87 3.76 2.01; Ni 2.86 3.76 -2.02; Ni -2.87 3.76 -2.02; Al 4.30 2.94 0.00; Al 1.43 -1.61 4.74; Al -1.43 -1.61 4.74; Al 1.43 -1.61 -4.75; Al -1.43 -1.61 -4.75; Ni 0.00 2.89 4.73; Ni 0.00 2.89 -4.74; Al 4.30 2.00 2.92; Al 4.29 2.00 -2.93; Al -4.30 -3.43 1.27; Al 4.29 -3.43 -1.28; Al 1.43 1.07 5.59; Al -1.43 1.07 5.59; Al 1.43 1.07 -5.60; Al -1.43 1.07 -5.60; Al 1.43 -4.35 3.85; Al -1.43 -4.35 3.85; Al 1.43 -4.35 -3.86; Al -1.43 -4.35 -3.86; Ni 2.86 2.89 4.73; Ni -2.86 2.89 4.73; Ni 2.86 2.89 -4.74; Ni -2.87 2.89 -4.74; Ni 0.00 -0.72 6.54; Ni 0.00 -0.72 -6.55; Al 4.29 -1.62 4.75; Al 4.29 -1.62 -4.76; Ni 0.00 -3.42 5.68; Ni 0.00 -3.42 -5.69; Al 4.29 1.07 5.60; Al 4.29 1.07 -5.61; Ni 2.86 -0.72 6.54; Ni -2.86 -0.72 6.54; Ni 2.86 -0.72 -6.55; Ni -2.86 -0.72 -6.55; Ni 2.86 -3.42 5.68; Ni -2.86 -3.42 5.68; Al 4.29 -4.35 3.86; Ni 2.86 -3.42 -5.69; Ni -2.86 -3.42 -5.69; Al 4.29 -4.35 -3.86; Ni 0.00 1.98 7.39; Ni 0.00 1.98 -7.41; Al 1.43 3.81 6.54; Al -1.43 3.81 6.54; Al 1.43 3.81 -6.55; Al -1.43 3.81 -6.55; Al 1.43 -2.51 7.48; Al -1.43 -2.51 7.48; Al 1.43 -2.51 -7.49; Al -1.43 -2.51 -7.49; Ni 2.86 1.98 7.39; Ni -2.86 1.98 7.39; Ni 2.86 1.98 -7.41; Ni -2.86 1.98 -7.41; Al 1.43 0.17 8.33; Al -1.43 0.17 8.33; Al 1.43 0.17 -8.34; Al -1.44 0.17 -8.34; Al 4.29 3.81 6.54; Al 4.29 3.81 -6.55; Al 4.29 -2.51 7.48; Al 4.29 -2.51 -7.49; Al 4.29 0.17 8.33; Al 4.29 0.17 -8.34; Ni 0.00 -4.33 8.35; Ni 0.00 -4.33 -8.36; Ni 0.00 -1.60 9.33; Ni 0.00 -1.60 -9.34; Al 1.43 2.90 9.22; Al -1.44 2.90 9.22; Al 1.43 2.90 -9.23; Al -1.44 2.90 -9.23; Ni 2.86 -4.33 8.34; Ni -2.87 -4.33 8.34; Ni 2.86 -4.33 -8.35; Ni -2.87 -4.33 -8.35; Ni 2.86 -1.60 9.33; Ni -2.87 -1.60 9.33; Ni 2.86 -1.60 -9.34; Ni -2.87 -1.60 -9.34; Ni 0.00 1.05 10.10; Ni 0.00 1.05 -10.11; Ni 2.86 1.05 10.10; Ni -2.87 1.05 10.10; Ni 2.86 1.05 -10.11; Ni -2.87 1.05 -10.11; Al 4.29 2.90 9.22; Al 4.29 2.90 -9.23; Al 1.43 -3.43 10.15; Al -1.44 -3.43 10.15; Al 1.43 -3.43 -10.17; Al -1.44 -3.43 -10.17; Al 1.43 -0.72 11.21; Al -1.44 -0.72 11.21; Al 1.43 -0.72 -11.22; Al -1.44 -0.72 -11.22; Al 4.29 -3.43 10.15; Al 4.29 -3.43 -10.17; Ni 0.00 3.85 11.06; Ni 0.00 3.85 -11.07; Al 4.29 -0.72 11.21; Al 4.29 -0.72 -11.22; Al 1.43 1.99 11.79; Al -1.44 1.99 11.79; Al 1.43 1.99 -11.80; Al -1.44 1.99 -11.80; Ni 2.86 3.85 11.06; Ni -2.87 3.85 11.06; Ni 2.86 3.85 -11.07; Ni -2.87 3.85 -11.07; Ni 0.00 -2.58 11.89; Ni 0.00 -2.58 -11.90; Ni 2.86 -2.58 11.89; Ni -2.87 -2.58 11.89; Ni 2.86 -2.58 -11.90; Ni -2.87 -2.58 -11.90; Al 4.29 1.99 11.79; Al 4.29 1.99 -11.80; Ni 0.00 0.29 13.07; Ni 2.86 0.29 13.07; Ni -2.87 0.29 13.07; Al 1.43 -4.38 13.07; Al -1.44 -4.38 13.07; Al 4.29 -4.38 13.07"}, "run_times": ["relaxations with the learned potential PET-MAD, which propose the guest's sites, 3 runs (128 to 168 atoms): 160 to 380 s each on 16 vCPUs (AMD EPYC).", "r²SCAN relaxation, 10 runs (128 to 169 atoms): 128 to 312 s each on 8 vCPUs (AMD EPYC).", "r²SCAN single point, with a search for lower electronic states, in the DFT code, 7 runs (128 to 169 atoms): 36 to 103 s each on one H200.", "r²SCAN single point, with a search for lower electronic states, in the DFT code, 6 runs (129 to 169 atoms): 39 to 103 s each on one H100.", "PBEsol stresses of the perfect crystal, for its lattice, in the DFT code (2 atoms): 5 s on 16 vCPUs (AMD EPYC).", "PBEsol single point, with a search for lower electronic states, in the DFT code, 5 runs (128 to 169 atoms): 19 to 36 s each on one H200.", "RPBE stresses of the perfect crystal, for its lattice, in the DFT code (2 atoms): 7 s on 16 vCPUs (AMD EPYC).", "RPBE single point, with a search for lower electronic states, in the DFT code, 4 runs (128 to 169 atoms): 23 to 45 s each on one H100.", "PBEsol single point, with a search for lower electronic states, in the DFT code, 2 runs (168 to 169 atoms): 26 to 41 s each on one H100.", "RPBE single point, with a search for lower electronic states, in the DFT code, 3 runs (168 to 169 atoms): 24 to 42 s each on one H200.", "r²SCAN relaxation, 3 runs (168 to 169 atoms): 28 to 34 s each on one H200.", "r²SCAN relaxation, 3 runs (168 to 169 atoms): 22 to 38 s each on one H100."]}